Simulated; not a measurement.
{"formula": "Y2AlGe3", "space_group": "Pnma", "property": "relaxed structure and formation energy", "method": {"name": "r²SCAN", "program": "dft", "known_error": "On alloys and other crystals with few anions or none in our tests, it missed measured formation enthalpies by 0.05 eV per atom and volumes by 1.5% on average. Its competing phases and elements may have used one too. Put on one zero, their energies agreed within 0.13 meV per atom in nine of ten, but about one magnetic run in fifty ended in another state."}, "notes": ["A learned potential took the relaxation's first steps, and DFT finished it. No distortion of lower symmetry was looked for, except any that an order of spins or orbitals brings, so the crystal may be unstable against one.", "The hull is built from a list of measured and predicted phases of these elements, in the same method. Most of those were relaxed by a learned potential and then loosely by DFT, which in a few left the potential's cell as it was.", "In our tests the cohesive energies of 22 transition metals missed by 0.4 eV per atom on average, and a compound carries its elements' errors in proportion.", "The states at the Fermi level are averaged over about 0.1 eV.", "A label such as Y1 counts that element's sites, in the structure's order.", "The formation energy is relative to hcp Y (ferromagnetic in r²SCAN, unlike the real metal; the moments lower it by about 40 meV per atom), fcc Al and diamond Ge.", "Our list of phases has no other structure of this formula, so none was compared."], "structure": {"cell": {"a": 6.803, "b": 4.21, "c": 17.692}, "sites": [["Y", "4c", 0.1751, 0.25, 0.203], ["Y", "4c", 0.1661, 0.25, 0.4137], ["Al", "4c", 0.4484, 0.25, 0.5622], ["Ge", "4c", 0.0267, 0.25, 0.6774], ["Ge", "4c", 0.1374, 0.25, 0.8136], ["Ge", "4c", 0.2475, 0.25, 0.0332]], "relaxed_in": "r²SCAN", "before_relaxation": {"source": "a calculated one from the Materials Project", "space_group": "Pnma", "cell": {"a": 6.84, "b": 4.216, "c": 17.755}, "sites": [["Y", "4c", 0.1673, 0.25, 0.2039], ["Y", "4c", 0.169, 0.25, 0.4146], ["Al", "4c", 0.45, 0.25, 0.5642], ["Ge", "4c", 0.0366, 0.25, 0.673], ["Ge", "4c", 0.1449, 0.25, 0.812], ["Ge", "4c", 0.2499, 0.25, 0.0343]]}}, "values": {"formation_energy_eV_per_atom": -0.714, "energy_above_hull_meV_per_atom": 6, "cohesive_energy_eV_per_atom": 4.63, "band_gap_eV": 0.0, "states_at_fermi_level_per_eV_per_atom": 0.35, "unenhanced_sommerfeld_coefficient_mJ_per_K2_per_mol_of_atoms": 0.82, "density_g_per_cm3": 5.54, "volume_Å3_per_atom": 21.11, "magnetic_order": "none", "dimensions_of_bonding": 3, "is_polar": false, "nearest_neighbours_Å": {"Ge–Ge": 2.52, "Al–Ge": 2.54, "Y–Ge": 2.96}, "neighbours": {"Y1": "9 Ge at 2.96 to 3.29 Å and 2 Al at 3.37 Å", "Y2": "7 Ge at 2.96 to 3.06 Å and 3 Al (1 at 3.25 and 2 at 3.39 Å)", "Al": "4 Ge (2 at 2.54, 1 at 2.55 and 1 at 2.64 Å), 2 Al at 3.13 Å and 5 Y (1 at 3.25, 2 at 3.37 and 2 at 3.39 Å)", "Ge1": "2 Ge at 2.52 and 2.65 Å (104° apart) and 6 Y (4 at 2.96 and 2 at 3.29 Å)", "Ge2": "2 Ge at 2.52 and 2.65 Å, 1 Al at 2.55 Å and 6 Y (2 at 3.01, 2 at 3.06 and 2 at 3.14 Å)", "Ge3": "3 Al (2 at 2.54 and 1 at 2.64 Å) and 4 Y (1 at 3.00 and 3 at 3.04 Å)"}, "shortest_distances_of_other_pairs_Å": {"Y–Y": 3.73}, "lowest_mixture_of_other_formulas": [{"formula": "Y3Al2Ge4", "space_group": "C2/m", "share_of_atoms": 0.75, "formation_energy_eV_per_atom": -0.73, "structure_is_from": "Alexandria"}, {"formula": "Y3Ge5", "space_group": "Fdd2", "share_of_atoms": 0.222, "formation_energy_eV_per_atom": -0.774, "structure_is_from": "the Materials Project"}, {"formula": "Ge", "share_of_atoms": 0.028}], "energy_above_that_mixture_meV_per_atom": 6}, "measured": ["Measured: band gap 0 eV (a metal, no gap)."], "notes_on_the_results": {"notes": ["The relaxed crystal is itself among the listed phases, one from the Materials Project, and the Materials Project or the COD lists a sample in its space group.", "No lower state came from starting with parallel or opposed spins."]}, "run_times": {"relaxation_and_ground_state": ["r²SCAN single point, 13 runs (24 atoms): from 34 s (70 k-points, spin-polarised, light settings) to 2.4 min (20 k-points, spin-polarised) on 4 vCPUs, summing to 16 min.", "r²SCAN single point (48 atoms, 40 k-points, spin-polarised, light settings): 4 s on one H100 GPU.", "r²SCAN relaxation (24 atoms, 100 k-points, 7 steps): 1.8 min on 4 vCPUs (Intel Xeon 6975P-C).", "r²SCAN single point with band energies (24 atoms, 100 k-points, bands at 120 k-points): 2.0 min on 4 vCPUs (Intel Xeon Platinum 8488C).", "Together these used 79 vCPU-minutes and 4 s of an H100."]}}